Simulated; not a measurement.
{"material": "amorphous Ga₀.₆Y₀.₄O₁.₅ on GaN", "family": "amorphous insulators on GaN and silicon carbide", "design": {"channel": "GaN", "host": "Ga", "guest": "Y", "share": 0.4, "nitrogen": 0}, "what": "one cell of amorphous Ga₀.₆Y₀.₄O₁.₅", "formula": "Ga26Y18O66", "method": "Quenched from the melt with the learned potential PET-MAD, which also gave the vibrations, and relaxed with its cell in r²SCAN (our DFT code). The gap with vibrations is from one snapshot, so its difference from the gap at rest is noisy. A gap is at Γ. It passes over one filled level for every 20 anions, and up to as many empty ones that are spread over fewer than ten atoms. The optical permittivity is from r²SCAN in VASP.", "check_against_measurements": {"summary": "Barriers for holes were compared with 18 photoemission values from three groups, mostly of simple oxides on GaN. A change of insulator within one group's values was 0.63 eV off, against 1.03 eV for predicting no change, but among the metal oxides alone it was hardly better than predicting no change. Barriers for electrons failed the same check (1.6 eV off, no better than no change), and oxynitrides, the interface's own dipole and the other properties are unchecked.", "properties": {"barrier for holes": {"bar": "missed, with an error in a change of 0.63 eV, where 0.5 was allowed and predicting no change gives 1.03", "least_change_taken_as_resolved": "0.65 eV"}}, "failed": {"barrier for electrons": "an error in a change of 1.63 eV, against a bar of 0.50 and 1.60 for predicting no change"}}, "known_limit": "Against 12 measured cases on GaN and SiC, ten of this method's conduction edges were within about 0.8 eV, as often high as low. MgO's was about 3 eV too low, and that of an oxide of Al and Ti 1.5 eV too high. So a change in the barrier for electrons between insulators was no better than predicting none.", "caveats": ["By our own rule, a cell is partly crystallised if its cations' strongest Bragg peak is over half a perfect crystal's. Glassy ones have 0.15 to 0.4 of it, and some lie between.", "The hybrid's gaps of these glasses can miss those of real films by about 2 eV either way. Silica's is 9.9 eV against a measured 8.9 (Afanas'ev and Stesmans, 2000), and MgO's barriers on GaN are 2.3 eV for holes and 0.1 for electrons, against a measured 1.2 and 2.8 (Supardan and colleagues, 2019)."], "quench_ps": 13.8, "partly_crystallised": false, "density_g_cm3": 4.848, "optical_permittivity_zz": 3.475, "gap_ev": {"r2scan": 3.416, "hse06": 4.503, "dielectric_dependent_pbe0": 5.604, "dielectric_dependent_pbe0_with_vibrations": 5.403}, "cations": {"Ga": {"anions_around": 4.192, "median_bond_angstrom": 1.869}, "Y": {"anions_around": 6.722, "median_bond_angstrom": 2.308}}, "largest_force_left_ev_angstrom": 0.035, "structure_from_learned_potential": {"lattice_angstrom": [[11.536, 0.0, 0.0], [0.0, 11.536, 0.0], [0.0, 0.0, 11.536]], "sites_fractional": [["O", 0.077, 0.9688, 0.5945], ["Y", 0.0634, 0.8458, 0.9431], ["O", 0.0136, 0.4573, 0.6861], ["O", 0.8933, 0.16, 0.0805], ["O", 0.5889, 0.1975, 0.9981], ["Y", 0.9795, 0.8771, 0.2346], ["Y", 0.9313, 0.4003, 0.507], ["Y", 0.5631, 0.0784, 0.84], ["Ga", 0.4428, 0.366, 0.245], ["O", 0.1343, 0.7824, 0.3346], ["Ga", 0.595, 0.3337, 0.915], ["O", 0.0227, 0.5418, 0.9456], ["O", 0.1671, 0.5515, 0.2845], ["O", 0.8856, 0.894, 0.0559], ["O", 0.1612, 0.9938, 0.8757], ["O", 0.8043, 0.9857, 0.64], ["Ga", 0.1758, 0.5798, 0.9356], ["O", 0.2361, 0.1529, 0.5425], ["Y", 0.0585, 0.1409, 0.4364], ["O", 0.7168, 0.3135, 0.2599], ["Ga", 0.409, 0.9447, 0.6684], ["Ga", 0.6644, 0.9307, 0.3215], ["Ga", 0.0594, 0.6342, 0.3596], ["O", 0.5664, 0.7125, 0.995], ["O", 0.7268, 0.0907, 0.2519], ["O", 0.488, 0.4378, 0.1018], ["O", 0.9316, 0.6746, 0.2634], ["Ga", 0.8036, 0.522, 0.8923], ["O", 0.235, 0.4528, 0.8549], ["O", 0.44, 0.3346, 0.8646], ["Y", 0.117, 0.3708, 0.2487], ["Ga", 0.9872, 0.3968, 0.0088], ["O", 0.5257, 0.4159, 0.6369], ["O", 0.723, 0.9761, 0.8959], ["O", 0.27, 0.378, 0.6555], ["Y", 0.1562, 0.0983, 0.7071], ["O", 0.5306, 0.4595, 0.3461], ["Ga", 0.8056, 0.8913, 0.7807], ["O", 0.5678, 0.0407, 0.3923], ["O", 0.7888, 0.8381, 0.274], ["Ga", 0.5064, 0.3821, 0.4824], ["O", 0.7737, 0.5062, 0.4212], ["O", 0.3004, 0.85, 0.0349], ["O", 0.4167, 0.8053, 0.7424], ["Y", 0.5335, 0.0787, 0.1375], ["Ga", 0.9259, 0.937, 0.5465], ["Ga", 0.635, 0.1887, 0.3511], ["Ga", 0.5312, 0.5909, 0.114], ["O", 0.177, 0.7102, 0.8471], ["O", 0.9358, 0.0796, 0.8685], ["O", 0.1155, 0.3135, 0.0526], ["Y", 0.8952, 0.2416, 0.7608], ["O", 0.6672, 0.8338, 0.46], ["Ga", 0.2401, 0.0454, 0.174], ["Ga", 0.2448, 0.3107, 0.5161], ["O", 0.7973, 0.6085, 0.7613], ["O", 0.1912, 0.698, 0.6188], ["O", 0.4123, 0.5865, 0.7618], ["Y", 0.8058, 0.6938, 0.4144], ["O", 0.6753, 0.8119, 0.7233], ["O", 0.2957, 0.3422, 0.2023], ["O", 0.3779, 0.3064, 0.4341], ["O", 0.0964, 0.2467, 0.8179], ["Ga", 0.6903, 0.4678, 0.2945], ["Ga", 0.6595, 0.9117, 0.5948], ["O", 0.5929, 0.8948, 0.1677], ["O", 0.2671, 0.5505, 0.058], ["O", 0.1994, 0.123, 0.3082], ["O", 0.0991, 0.9861, 0.1203], ["O", 0.3597, 0.0504, 0.7831], ["Y", 0.9763, 0.6537, 0.6855], ["O", 0.283, 0.1254, 0.0338], ["Ga", 0.2977, 0.6995, 0.7372], ["Y", 0.1838, 0.8407, 0.5069], ["O", 0.0711, 0.7262, 0.0919], ["O", 0.6185, 0.2641, 0.4936], ["Y", 0.3756, 0.0941, 0.4005], ["O", 0.9154, 0.7798, 0.5467], ["O", 0.478, 0.9728, 0.9794], ["O", 0.8264, 0.6288, 0.0157], ["Y", 0.3131, 0.3622, 0.0154], ["Y", 0.5891, 0.6627, 0.8044], ["O", 0.6695, 0.5981, 0.2009], ["O", 0.9546, 0.984, 0.3949], ["Ga", 0.136, 0.3875, 0.7495], ["O", 0.9512, 0.2551, 0.3216], ["Ga", 0.3935, 0.4305, 0.747], ["O", 0.3401, 0.9393, 0.5257], ["O", 0.5538, 0.0128, 0.6539], ["O", 0.8042, 0.3532, 0.6349], ["O", 0.1137, 0.3478, 0.4409], ["O", 0.9973, 0.2029, 0.6068], ["Ga", 0.3153, 0.9889, 0.9368], ["Ga", 0.8404, 0.0353, 0.9904], ["Y", 0.0803, 0.1371, 0.99], ["Ga", 0.4607, 0.8311, 0.0758], ["O", 0.96, 0.4556, 0.1564], ["Ga", 0.9586, 0.6094, 0.1076], ["O", 0.3789, 0.9951, 0.2292], ["Y", 0.7328, 0.7699, 0.1021], ["O", 0.984, 0.5839, 0.4871], ["O", 0.6615, 0.2402, 0.7844], ["O", 0.4969, 0.2163, 0.2659], ["Y", 0.2453, 0.6954, 0.1763], ["Ga", 0.8377, 0.2102, 0.2211], ["O", 0.4337, 0.7019, 0.1777], ["O", 0.8654, 0.3713, 0.9108], ["Ga", 0.6562, 0.3153, 0.6447], ["O", 0.9408, 0.8155, 0.8015], ["O", 0.6424, 0.4844, 0.8981]]}, "structure_after_r2scan": {"lattice_angstrom": [[11.709, 0.106, 0.004], [0.106, 11.351, 0.236], [0.004, 0.236, 11.522]], "sites_fractional": [["O", 0.0822, 0.9571, 0.5993], ["Y", 0.0607, 0.8472, 0.9376], ["O", 0.002, 0.4392, 0.6843], ["O", 0.8927, 0.1556, 0.0871], ["O", 0.5885, 0.1936, 0.0043], ["Y", 0.9792, 0.8801, 0.2359], ["Y", 0.9281, 0.3961, 0.4975], ["Y", 0.5616, 0.0821, 0.8439], ["Ga", 0.44, 0.37, 0.241], ["O", 0.1371, 0.7798, 0.3342], ["Ga", 0.5884, 0.3343, 0.9208], ["O", 0.0274, 0.5478, 0.9034], ["O", 0.1688, 0.5457, 0.2865], ["O", 0.8882, 0.893, 0.0577], ["O", 0.1608, 0.9972, 0.8795], ["O", 0.8086, 0.9893, 0.6401], ["Ga", 0.1777, 0.5855, 0.9245], ["O", 0.2342, 0.1532, 0.5411], ["Y", 0.0578, 0.1378, 0.4376], ["O", 0.7165, 0.3129, 0.2632], ["Ga", 0.4162, 0.9507, 0.6688], ["Ga", 0.6648, 0.9278, 0.3247], ["Ga", 0.0674, 0.6308, 0.3652], ["O", 0.5691, 0.7193, 0.9916], ["O", 0.7294, 0.0868, 0.2627], ["O", 0.484, 0.4345, 0.0935], ["O", 0.938, 0.677, 0.2685], ["Ga", 0.7922, 0.5206, 0.9085], ["O", 0.2384, 0.456, 0.8461], ["O", 0.4389, 0.3277, 0.8625], ["Y", 0.1209, 0.3653, 0.2441], ["Ga", 0.9966, 0.4125, 0.9957], ["O", 0.5208, 0.4132, 0.6321], ["O", 0.7235, 0.9791, 0.9022], ["O", 0.2677, 0.3811, 0.6499], ["Y", 0.1531, 0.0963, 0.706], ["O", 0.5292, 0.4604, 0.3409], ["Ga", 0.8044, 0.8967, 0.7859], ["O", 0.5613, 0.0363, 0.3887], ["O", 0.7877, 0.8347, 0.2736], ["Ga", 0.5003, 0.381, 0.4792], ["O", 0.7735, 0.5077, 0.4163], ["O", 0.3027, 0.8506, 0.0384], ["O", 0.4307, 0.8054, 0.7423], ["Y", 0.5256, 0.0759, 0.1441], ["Ga", 0.9319, 0.9287, 0.5558], ["Ga", 0.6327, 0.1863, 0.3527], ["Ga", 0.5358, 0.5859, 0.1016], ["O", 0.1911, 0.7252, 0.8434], ["O", 0.9356, 0.0828, 0.8707], ["O", 0.1159, 0.3161, 0.0454], ["Y", 0.9015, 0.2543, 0.7586], ["O", 0.6749, 0.8361, 0.4679], ["Ga", 0.2367, 0.0498, 0.1768], ["Ga", 0.2408, 0.3144, 0.5127], ["O", 0.7838, 0.6006, 0.7677], ["O", 0.2215, 0.6934, 0.6077], ["O", 0.4192, 0.5832, 0.7654], ["Y", 0.8121, 0.6945, 0.4211], ["O", 0.6771, 0.8195, 0.7309], ["O", 0.2969, 0.3389, 0.1978], ["O", 0.3721, 0.3128, 0.4297], ["O", 0.1002, 0.2465, 0.8159], ["Ga", 0.6874, 0.469, 0.2944], ["Ga", 0.6647, 0.9203, 0.5973], ["O", 0.589, 0.8904, 0.1733], ["O", 0.2547, 0.5446, 0.0544], ["O", 0.1945, 0.134, 0.3053], ["O", 0.1004, 0.9877, 0.1257], ["O", 0.3592, 0.0493, 0.7829], ["Y", 0.9543, 0.6391, 0.7046], ["O", 0.2803, 0.1293, 0.0327], ["Ga", 0.31, 0.7028, 0.7353], ["Y", 0.1964, 0.841, 0.5021], ["O", 0.0733, 0.7215, 0.0854], ["O", 0.6102, 0.2582, 0.4945], ["Y", 0.374, 0.1001, 0.4], ["O", 0.9045, 0.7721, 0.5646], ["O", 0.4754, 0.9765, 0.9842], ["O", 0.8323, 0.6332, 0.0173], ["Y", 0.3096, 0.3556, 0.0106], ["Y", 0.5852, 0.6692, 0.8037], ["O", 0.6699, 0.5943, 0.1887], ["O", 0.9608, 0.9751, 0.4004], ["Ga", 0.137, 0.3914, 0.7465], ["O", 0.948, 0.2557, 0.3229], ["Ga", 0.391, 0.4287, 0.7422], ["O", 0.3465, 0.9427, 0.5276], ["O", 0.5575, 0.0223, 0.6553], ["O", 0.7994, 0.3437, 0.6226], ["O", 0.1089, 0.3469, 0.4377], ["O", 0.9982, 0.194, 0.6077], ["Ga", 0.3139, 0.9913, 0.9385], ["Ga", 0.8394, 0.0394, 0.9924], ["Y", 0.0771, 0.1398, 0.9897], ["Ga", 0.4611, 0.828, 0.0758], ["O", 0.9725, 0.4611, 0.1454], ["Ga", 0.9561, 0.6186, 0.1187], ["O", 0.3723, 0.9979, 0.2368], ["Y", 0.7312, 0.7751, 0.1011], ["O", 0.9826, 0.5817, 0.4882], ["O", 0.6595, 0.2467, 0.7905], ["O", 0.4971, 0.2188, 0.2666], ["Y", 0.2456, 0.6894, 0.1713], ["Ga", 0.8362, 0.2081, 0.2249], ["O", 0.4325, 0.6893, 0.1696], ["O", 0.8676, 0.3739, 0.9172], ["Ga", 0.653, 0.3108, 0.6424], ["O", 0.9347, 0.8108, 0.8073], ["O", 0.6362, 0.4874, 0.9172]]}, "run_times": ["r²SCAN and HSE06 on the channel's crystal in our DFT code (4 atoms): 11 s on 16 vCPUs (Intel Xeon).", "melt, quench and vibrations of the glass with PET-MAD, 6 runs (110 atoms): 1,584 to 2,793 s each on 4 vCPUs (AMD EPYC).", "r²SCAN relaxation of the glass in our DFT code, 6 runs (110 atoms): 148 to 642 s each on 16 vCPUs (AMD EPYC).", "levels of the glass in our DFT code, once with HSE06 and twice with dielectric-dependent PBE0, 6 runs (110 atoms): 291 to 576 s each on 16 vCPUs (AMD EPYC).", "melt and quench of the insulator on the channel with PET-MAD, 10 runs (297 atoms): 1,192 to 2,265 s each on 16 vCPUs (AMD EPYC, Intel Xeon).", "r²SCAN relaxation of the stack in our DFT code, 10 runs (387 atoms): 355 to 868 s each on 16 vCPUs (AMD EPYC)."]}